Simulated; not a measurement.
{"formula": "HfGa3", "space_group": "I4/mmm", "property": "Bader charges", "method": {"name": "r²SCAN, with Bader's analysis of the density", "program": "our DFT code", "known_error": "In our tests on over 100 crystals, our DFT code's and VASP's mean charges of an element differed by 0.01 e in the median, and by about 0.3 e at most, in perchlorates, where our DFT code's match a calculation with all the electrons."}, "notes": ["Sites are numbered by element in the order of the structure's list, and are given only where an element's atoms differ by 0.05 e or more.", "A Bader charge is not an oxidation state: in a salt it's usually smaller, and in an alloy it also counts how the atoms share the space.", "Our own script averages the atoms' charges, and gives any maximum of the density on a bond between two like atoms of a non-metal or metalloid to those atoms.", "Electrons between the atoms, as in an electride, count as an atom's unless the density has a maximum there.", "The values leave out spin–orbit coupling.", "The remaining notes are on the crystal's structure and ground state.", "A crystal with this formula and space group has been made, but this one began from another, predicted structure, and needn't have the same arrangement of atoms."], "structure": {"cell": {"a": 3.926, "c": 17.338}, "sites": [["Hf", "4e", 0, 0, 0.1191], ["Ga", "4c", 0, 0.5, 0], ["Ga", "4d", 0, 0.5, 0.25], ["Ga", "4e", 0, 0, 0.3771]], "relaxed_in": "r²SCAN", "starting_structure": "a calculated one from the Alexandria database"}, "values": {"mean_charges_e": {"Hf": 1.29, "Ga": -0.43}, "charges_of_unlike_sites_e": {"Ga1": -0.47, "Ga2": -0.33, "Ga3": -0.49}, "mean_basin_volumes_Å3": {"Hf": 14.8, "Ga": 17.3}}, "ground_state": {"method": "r²SCAN", "program": "our DFT code", "energy_above_hull_meV_per_atom": 0, "magnetic_order": "none"}, "run_times": {"this_property": ["Our DFT code, r²SCAN single point with Bader charges (8 atoms, 675 k-points): 26 s on 4 vCPUs (Intel Xeon)."]}}